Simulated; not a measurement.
{"formula": "Zr2CoGa3", "space_group": "P6_3/mmc", "property": "plasma frequency and Fermi velocity", "method": {"name": "r²SCAN", "program": "The DFT code and BoltzTraP2 26.3.1", "known_error": "In our tests on 28 metals, its plasma frequencies missed the measured ones by 13% in the median and were mostly too high, most of all in the magnets Fe and FeSn, at 1.7 and 2.6 times the measured."}, "notes": ["BoltzTraP2 interpolated the bands from 105 irreducible k-points. The sums over the Fermi surface are at 300 K, without spin–orbit coupling. The plasma frequency is Drude's, unscreened. All electrons are taken to have one mean free path λ, which isn't calculated. Correlations that make electrons heavier are left out.", "These are the figures of the magnetic order that is given, and can change much with that order.", "The remaining notes are on the crystal's structure and ground state.", "r²SCAN puts the magnetic metals Cr, Fe and Co too low in energy beside many of their compounds, so one that has been made can seem unstable, most of all where that element is among its competing phases.", "r²SCAN can give a metal moments that are too large, or that the real one lacks, and can choose the wrong order."], "structure": {"cell": {"a": 5.217, "c": 8.23}, "sites": [["Zr", "4f", "1/3", "2/3", 0.062], ["Co", "2a", 0, 0, 0], ["Ga", "6h", 0.8322, 0.6644, 0.25]], "relaxed_in": "r²SCAN", "starting_structure": "a calculated one from the Alexandria database"}, "values": {"plasma_frequency_eV": 2.64, "rms_fermi_velocity_1e5_m_per_s": 3.32, "resistivity_times_mean_free_path_1e-16_ohm_m2": 25.9, "lowest_plasma_frequency_eV": 2.58, "highest_plasma_frequency_eV": 2.74, "resistivity_times_mean_free_path_along_best_axis_1e-16_ohm_m2": 25.3, "resistivity_times_mean_free_path_along_worst_axis_1e-16_ohm_m2": 27.2, "spin_polarisation_of_current_percent": 40}, "ground_state": {"method": "r²SCAN", "program": "dft", "energy_above_hull_meV_per_atom": 35, "magnetic_order": "ferromagnetic"}, "notes_on_the_results": {"notes": ["The plasma frequency is 2.58 eV in the ab plane and 2.74 along c, with a root mean square of 2.64.", "The resistivity times λ is 25.3 × 10⁻¹⁶ Ω m² in the ab plane and 27.2 along c, with a harmonic mean of 25.9.", "The mean plasma frequency is 2.20 eV for the majority spin and 1.45 eV for the minority spin, which add in squares. In these sums the two spins have 0.14 and 0.25 states per eV and atom, with root-mean-square velocities of 4.57 and 2.29 × 10⁵ m/s. With one relaxation time, the current's spin polarisation is 40%, in favour of the majority spin."]}, "run_times": {"this_property": ["r²SCAN single point with band energies, 3 runs (12 atoms, 600 k-points, spin-polarised): from 26 s (bands at 105 k-points) to 48 s (bands at 320 k-points) on 16 vCPUs (Intel Xeon), summing to 1.7 min.", "BoltzTraP2, band interpolation and Boltzmann transport, 2 runs (12 atoms, 12 bands): 3 s (105 irreducible k-points) and 5 s (48 irreducible k-points) on 4 vCPUs (AMD EPYC).", "Together these used 27 vCPU-minutes."]}}